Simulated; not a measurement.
{"formula": "MnRhIrAl", "space_group": "F-43m", "property": "relaxed structure and formation energy", "method": {"name": "r²SCAN", "program": "our DFT code", "known_error": "On magnetic metals in our tests, it missed measured formation enthalpies by 0.08 eV per atom and volumes by 2% on average. Its competing phases and elements may have used any of our builds. Put on one zero, their energies agreed within 0.13 meV per atom in nine of ten, but about one magnetic run in fifty ended in another state."}, "notes": ["A learned potential took the relaxation's first steps, and DFT finished it. No distortion of lower symmetry was looked for, except any that an order of spins or orbitals brings, so the crystal may be unstable against one.", "The values with spin–orbit coupling rest on a further run, with no atom moved and the spins started along c. All the others leave it out. In our tests on six compounds, our DFT code and VASP differed by 0.01 eV per atom on average in the coupling's effect on the formation energy.", "The hull is built from a list of measured and predicted phases of these elements, in the same method. Most of those were relaxed by a learned potential and then loosely by DFT, which in a few left the potential's cell as it was.", "In our tests the cohesive energies of 22 transition metals missed by 0.4 eV per atom on average, and a compound carries its elements' errors in proportion.", "The states at the Fermi level are averaged over about 0.1 eV.", "Our list of phases has no other structure of this formula, so none was compared.", "r²SCAN can give a metal moments that are too large, or that the real one lacks, and can choose the wrong order."], "caution": "Some of these results are doubtful; see the notes after them.", "values": {"formation_energy_eV_per_atom": -0.804, "energy_above_hull_meV_per_atom": 20, "cohesive_energy_eV_per_atom": 5.65, "band_gap_eV": 0.0, "states_at_fermi_level_per_eV_per_atom": 0.45, "unenhanced_sommerfeld_coefficient_mJ_per_K2_per_mol_of_atoms": 1.06, "density_g_per_cm3": 11.46, "volume_Å3_per_atom": 13.65, "magnetic_order": "antiferromagnetic", "kind_of_order_is_decided_in_this_method": true, "net_moment_μB_per_formula_unit": 0.0, "formation_energy_with_spin_orbit_eV_per_atom": -0.792, "band_gap_with_spin_orbit_eV": 0.0, "states_at_fermi_level_with_spin_orbit_per_eV_per_atom": 0.45, "dimensions_of_bonding": 3, "is_polar": false, "nearest_neighbours_Å": {"Mn–Ir": 2.61, "Mn–Rh": 2.61, "Rh–Al": 2.61}, "neighbours": {"Mn": "4 Rh at 2.61 Å, 4 Ir at 2.61 Å and 6 Al at 3.01 Å", "Rh": "4 Mn at 2.61 Å, 4 Al at 2.61 Å and 6 Ir at 3.01 Å", "Ir": "4 Mn at 2.61 Å, 4 Al at 2.61 Å and 6 Rh at 3.01 Å", "Al": "4 Rh at 2.61 Å, 4 Ir at 2.61 Å and 6 Mn at 3.01 Å"}, "lowest_mixture_of_other_formulas": [{"formula": "MnRh6Al5", "space_group": "Cmmm", "share_of_atoms": 0.5, "formation_energy_eV_per_atom": -1.078, "structure_is_from": "Alexandria"}, {"formula": "MnIr", "space_group": "P4/mmm", "share_of_atoms": 0.375, "formation_energy_eV_per_atom": -0.471, "structure_is_by_analogy": true}, {"formula": "MnIr3Al2", "space_group": "P-3m1", "share_of_atoms": 0.125, "formation_energy_eV_per_atom": -0.866, "structure_is_by_analogy": true}], "energy_above_that_mixture_meV_per_atom": 20}, "structure": {"cell": {"a": 6.022}, "sites": [["Mn", "4a", 0, 0, 0], ["Rh", "4c", 0.25, 0.25, 0.25], ["Ir", "4d", 0.75, 0.75, 0.75], ["Al", "4b", 0.5, 0.5, 0.5]], "relaxed_in": "r²SCAN", "before_relaxation": {"source": "a calculated one from the Alexandria database", "space_group": "F-43m", "cell": {"a": 6.048}, "sites": [["Mn", "4a", 0, 0, 0], ["Rh", "4c", 0.25, 0.25, 0.25], ["Ir", "4d", 0.75, 0.75, 0.75], ["Al", "4b", 0.5, 0.5, 0.5]]}}, "notes_on_the_results": {"notes": ["The formation energy is relative to antiferromagnetic δ-Mn (lower in r²SCAN than its usual form), fcc Rh, fcc Ir and fcc Al.", "In its magnetic order, a distortion shifts atoms by up to 0.01 Å, which is averaged out in the structure that is given."]}, "run_times": {"relaxation_and_ground_state": ["The learned potential PET-OMat, first guess at the structure, which DFT may not use (4 atoms): 11 s on 4 vCPUs (AMD EPYC).", "Our DFT code, r²SCAN single point, 8 runs (spin-polarised): from 4 s (4 atoms, 6×6×6 k-mesh) to 25 s (16 atoms, 128 k-points, light settings) on 4 vCPUs, summing to 89 s.", "Our DFT code, r²SCAN relaxation (4 atoms, 9×9×9 k-mesh, spin-polarised, 4 steps): 9 s on 4 vCPUs (AMD EPYC).", "Our DFT code, r²SCAN relaxation, 2 runs (spin-polarised, 4 steps): 5 s (8 atoms, 392 k-points) and 9 s (4 atoms, 16×16×16 k-mesh) on 16 vCPUs (AMD EPYC).", "Our DFT code, r²SCAN single point with band energies (8 atoms, 864 k-points, bands at 213 k-points, spin-polarised): 18 s on 16 vCPUs (AMD EPYC).", "Our DFT code, r²SCAN single point with density of states (8 atoms, 196 k-points, 1,568-point k-mesh for the density of states, spin-polarised): 31 s on 16 vCPUs (Intel Xeon).", "Our DFT code, r²SCAN+SOC single point with density of states (8 atoms, 196 k-points, 1,568-point k-mesh for the density of states): 36 s on 16 vCPUs (AMD EPYC).", "Together these used 34 vCPU-minutes."]}}